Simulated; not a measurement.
{"formula": "Sr2Ni5Ge4", "space_group": "C2/m", "property": "electric field gradients and quadrupole couplings", "method": {"name": "r²SCAN", "program": "our DFT code", "known_error": "In our tests on 74 crystals, 83 quadrupole couplings of various elements lay typically 10% from the measured ones, and within 25% four times in five, though small ones can be far off."}, "notes": ["The gradients are for atoms at rest. Vzz is the tensor's principal value of largest size. A coupling is the size of eQVzz/h, for the isotope's tabulated quadrupole moment Q (Stone, IAEA, INDC(NDS)-0833, 2021). A site's number counts its element's sites in the structure's order."], "caution": "Some of these results are doubtful; see the notes after them.", "structure": {"cell": {"a": 12.177, "b": 3.97, "c": 9.091, "beta": 118.16}, "sites": [["Sr", "4i", 0.3121, 0, 0.3501], ["Ni", "2a", 0, 0, 0], ["Ni", "4i", 0.1598, 0, 0.9129], ["Ni", "4i", 0.47, 0, 0.7933], ["Ge", "4i", 0.0343, 0, 0.3334], ["Ge", "4i", 0.3576, 0, 0.9445]], "relaxed_in": "r²SCAN", "starting_structure": "a guess, made by putting other elements into another crystal's structure, and relaxing or resizing it with learned potentials"}, "values": {"sites": {"Sr": {"Vzz_1e21_V_per_m2": -2.22, "asymmetry": 0.33, "isotope": "87Sr", "quadrupole_coupling_size_MHz": 16.3, "highest_NQR_line_MHz": 2.7}, "Ni1": {"Vzz_1e21_V_per_m2": -2.82, "asymmetry": 0.09, "isotope": "61Ni", "quadrupole_coupling_size_MHz": 11.0, "highest_NQR_line_MHz": 5.53}, "Ni2": {"Vzz_1e21_V_per_m2": -1.98, "asymmetry": 0.25, "isotope": "61Ni", "quadrupole_coupling_size_MHz": 7.75, "highest_NQR_line_MHz": 3.92}, "Ni3": {"Vzz_1e21_V_per_m2": -1.38, "asymmetry": 0.21, "isotope": "61Ni", "quadrupole_coupling_size_MHz": 5.42, "highest_NQR_line_MHz": 2.73}, "Ge1": {"Vzz_1e21_V_per_m2": 11.9, "asymmetry": 0.36, "Vzz_axis": "at 64° to its shortest bond (to Ni)", "isotope": "73Ge", "quadrupole_coupling_size_MHz": 56.3, "highest_NQR_line_MHz": 9.28}, "Ge2": {"Vzz_1e21_V_per_m2": -4.46, "asymmetry": 0.37, "Vzz_axis": "towards a neighbouring Ni", "isotope": "73Ge", "quadrupole_coupling_size_MHz": 21.1, "highest_NQR_line_MHz": 3.48}}}, "ground_state": {"method": "r²SCAN", "program": "our DFT code", "energy_above_hull_meV_per_atom": 6, "magnetic_order": "none"}, "notes_on_the_results": {"notes": ["By Löwdin's projections, Ge1's p orbital along the axis of Vzz holds 0.94 electrons, and the two across it 1.10 each on average; Ge2's p orbital along the axis of Vzz holds 1.06 electrons, and the two across it 1.05 each on average. These counts move charge from anions to cations, so they compare only between sites with like neighbours, and to about 0.03 electron. In our tests an imbalance of under 0.2 electron followed the gradient poorly.", "The gradient at Ni1, Ni2 and Ni3 is less sure than the known error says. In our repeats of gradients over 0.3 × 10²¹ V/m² that passed our other checks, our DFT code's and VASP's sizes differed by over a quarter at 17 of 48 sites of Ni and 12 of 44 of Ir, against 4% of all others.", "At Sr, Ni1, Ni2 and Ni3, a coarser mesh of k-points may change the gradient by up to a quarter, or by 0.04 × 10²¹ V/m² where it is small."]}, "run_times": {"this_property": ["Our DFT code, r²SCAN single point with electric field gradients, 2 runs (11 atoms): 17 s (480 k-points) and 32 s (960 k-points) on 16 vCPUs (AMD EPYC).", "Our DFT code, r²SCAN single point (11 atoms, 480 k-points): 23 s on 16 vCPUs (AMD EPYC).", "Together these used 19 vCPU-minutes."]}}